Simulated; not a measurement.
{"formula": "LaFeHf2N4", "space_group": "Cmcm", "property": "altermagnetism and spin splitting", "method": {"name": "r²SCAN", "program": "dft", "known_error": "Its classing of a given order agreed with a second analysis for all 137 antiferromagnets in our tests, so it is as sure as the calculated order and structure."}, "notes": ["The values leave out spin–orbit coupling.", "The remaining notes are on the crystal's structure and ground state.", "r²SCAN can give a metal moments that are too large, or that the real one lacks, and can choose the wrong order.", "r²SCAN puts the magnetic metals Cr, Fe and Co too low in energy beside many of their compounds, so this crystal's energy above the hull may be too high."], "caution": "The crystal's structure or ground state is in some doubt; see the notes after the results.", "structure": {"cell": {"a": 3.288, "b": 11.053, "c": 11.155}, "sites": [["La", "4c", 0, 0.1021, 0.25], ["Fe", "4c", 0, 0.8403, 0.25], ["Hf", "8f", 0, 0.3659, 0.0526], ["N", "4a", 0, 0, 0], ["N", "4c", 0, 0.4366, 0.25], ["N", "8f", 0, 0.2624, 0.6081]], "relaxed_in": "r²SCAN", "starting_structure": "a calculated one from the Alexandria database"}, "values": {"is_altermagnet": false, "largest_spin_moment_within_a_sphere_μB": 2.16}, "ground_state": {"method": "r²SCAN", "program": "dft", "energy_above_hull_meV_per_atom": 85, "magnetic_order": "antiferromagnetic"}, "notes_on_the_results": {"notes": ["In the calculated order, spins are opposed in all of the Fe–Fe pairs at 3.29 Å. The real crystal's pattern can be another.", "It isn't an altermagnet, since a translation takes one spin's atoms to the other's, which makes the two spins' bands the same at every k-point. None of the orders that were searched is one.", "The remaining notes are on the crystal's structure and ground state.", "In its magnetic order, a distortion strains the crystal by up to 0.2% and shifts atoms by up to 0.02 Å, which is averaged out in the structure that is given.", "The ground state's bands, in r²SCAN, touch or overlap only slightly, and that functional can close a real gap."]}}